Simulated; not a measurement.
{"formula": "WB", "space_group": "Cmcm", "property": "optical response and colour of a metal", "method": {"name": "r²SCAN", "program": "dft", "known_error": "In our tests on 21 metals, its reflectance near 633 nm missed the measured one by 4 percentage points in the median, but by 19 to 28 in copper, TiN and AuAl₂, and in an earlier test by 38 in VN."}, "notes": ["The spectrum is that of independent particles, without local fields or spin–orbit coupling. The free electrons' damping isn't calculated, but taken as 0.1 eV. The transitions between bands are smeared by 0.1 eV, and their lifetimes, which would smooth peaks and dips, are left out.", "A reflectance is a flat surface's at normal incidence, and the colour is that of its mirror reflection in daylight. They and ε are means over polarisations. The film is free-standing and has that mean ε, and the sunlight is AM1.5G. The sphere is far smaller than the wavelength, and a value for a range is a mean over photon energy.", "The lowest plasmon is taken as the first energy at which ε₁ rises through zero with an ε₂ under 2, or under 5 if that zero is sharp.", "The remaining notes are on the crystal's structure and ground state.", "A real form can lie above another if it is made at high pressure or temperature. DFT can also misrank two forms, as r²SCAN puts rutile above anatase, and hcp Co above bcc."], "structure": {"cell": {"a": 3.161, "b": 8.456, "c": 3.096}, "sites": [["W", "4c", 0, 0.1446, 0.25], ["B", "4c", 0, 0.4387, 0.25]], "relaxed_in": "r²SCAN", "starting_structure": "a calculated one from the Materials Project"}, "values": {"unscreened_plasma_energy_of_free_electrons_eV": 7.44, "least_unscreened_plasma_energy_over_polarisations_eV": 6.65, "polarisation_of_plasmon_and_onset": "along c", "lowest_plasmon_eV": null, "interband_onset_eV": null, "reflectance_percent": {"450 nm": 60, "550 nm": 60, "633 nm": 65, "650 nm": 66}, "permittivity_at_633_nm": {"ε1": -8.5, "ε2": 26}, "interband_ε2": {"0.5 eV": 32, "0.75 eV": 38, "1 eV": 39, "1.25 eV": 26, "1.5 eV": 25, "2 eV": 25, "3 eV": 13, "5 eV": 13}, "plasmonic_quality_−ε1/ε2_at_633_nm": 0.32, "colour_CIELAB": {"L*": 82, "a*": 3, "b*": 2, "C*": 4}, "sunlight_absorbed_by_an_opaque_piece_percent": 33, "daylight_through_a_10_nm_film_percent": 19, "width_of_hyperbolic_range_eV": 0.0, "absorption_of_a_small_sphere_in_water_um2_per_um3": {"400 to 700 nm": 14, "700 to 1350 nm": 4.0}, "mean_interband_ε2_from_800_to_2500_nm": 32}, "ground_state": {"method": "r²SCAN", "program": "dft", "energy_above_hull_meV_per_atom": 15, "magnetic_order": "none"}, "notes_on_the_results": {"notes": ["The free electrons' plasma energy is 7.44 eV (6.6 along a, 7.4 along b and 8.2 along c). The plasmon is given for light polarised along c, where the crystal conducts best. That polarisation's ε₁ first rises through zero at 3.73 eV, but with an ε₂ of 6.7 that is too damped to count as a plasmon. That polarisation has no plasmon up to 24 eV.", "Up to 8 eV, the mean ε₂ of the transitions between bands has local peaks of 40 at 0.9 eV, 31 at 1.7 eV and 13 at 6.3 eV. For light polarised along c, the ε₂ of the transitions between bands is already over 1 at 0.3 eV, the lowest energy that is looked at, so no onset is given.", "At 633 nm, depending on the polarisation, it reflects 64% along a, 64% along b and 68% along c, a contrast of 4 points.", "Between 0.5 and 5 eV, a small sphere of it in water absorbs with its most prominent peak at 3.48 eV, where its cross-section for each volume is 35 μm² per μm³ and ε is −2.0 + 7.4i for the polarisation that absorbs most. The sphere's plasmon needs ε₁ near −3.5 and a small ε₂.", "From 6.01 eV to 6.79 eV, ε₁ is negative for one polarisation and positive for another, and that is the widest of several such stretches. But to count as hyperbolic it has to be larger in size than ε₂ in both, and no such range is 0.05 eV wide. Within that stretch it comes nearest at 6.33 eV, where ε is −2.8 + 14i along a, −0.38 + 14i along b and 2.8 + 13i along c.", "The remaining notes are on the crystal's structure and ground state.", "The crystal lies 15 meV per atom above another structure of this formula, a measured one (COD 9008954) in space group I4_1/amd."]}, "run_times": {"this_property": ["r²SCAN single point with independent-particle optics (4 atoms, 1,350 k-points, 25 empty bands): 1.9 min on 4 vCPUs (AMD EPYC)."]}}